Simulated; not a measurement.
{"formula": "CaMnNb2N4", "space_group": "Cmcm", "property": "orbital make-up of the electronic states", "method": {"name": "r²SCAN, with Löwdin's projections of the states", "program": "our DFT code", "known_error": "In our tests on 61 crystals, our DFT code and VASP agreed within 0.05 eV on a centre and 1 point on a share nine times in ten, but another choice of orbitals often changes a share by 10 to 60% of itself, and typically moves a centre by 0.1 eV, or by 0.3 for an early metal's d and 0.7 for a metal's p."}, "notes": ["Our DFT code projects the states on free atoms' orbitals, made orthogonal by Löwdin's method, and our own script averages over energy, so counts and shares are approximate.", "A shell's centre is the mean energy of the middle 80% of its filled states, over all its element's atoms, and its marks are the means around their 10% and 90% points. Its count includes its share of the bonds, so a formally empty shell has one too.", "What a shell has below the lowest energy that is counted, as in the 2s bands of N, O and F, is left out, so its count can be short.", "Energies are from the Fermi level, and states are counted down to −12 eV. A shell may have gaps between its marks, so its centre is a mean and needn't be a level. Weight in a distant band can pull a mark far out, and the centre too.", "Densities of states are of both spins, and are converged to about 5%, except beside narrow peaks and in dips. Those at the Fermi level are averaged over about 0.1 eV, so beside a steep edge they take in its tail.", "The rest of the states lies in shells that aren't named, such as most elements' outer s, or in no orbital, as between the atoms. Most metals' empty p shells aren't projected on, so their neighbours' counts and shares take in part of that weight.", "The empty d shell of Ca is projected on for the shares, and not for the counts.", "The d shell of Ca is wide enough to take in part of the neighbours' states, so its weight at the Fermi level can be too high.", "The remaining notes are on the crystal's structure and ground state.", "A non-collinear magnetic order, of which none was calculated, may be lower.", "r²SCAN can give a metal moments that are too large, or that the real one lacks, and can choose the wrong order."], "caution": "The crystal's structure or ground state is in some doubt; see the notes after the results.", "values": {"filled_shells": {"Mn 3d": {"electrons_per_atom": 5.4, "centre_eV": -3.19, "lower_mark_eV": -6.1, "upper_mark_eV": -0.7}, "Nb 4d": {"electrons_per_atom": 3.3, "centre_eV": -4.35, "lower_mark_eV": -6.7, "upper_mark_eV": -0.8}, "N 2p": {"electrons_per_atom": 4.2, "centre_eV": -4.92, "lower_mark_eV": -6.6, "upper_mark_eV": -2.3}}, "states_at_the_fermi_level_per_eV_per_atom": 0.061, "mean_states_per_eV_per_atom_in_ranges_from_the_fermi_level": {"−1.5 to 0 eV": 0.35, "−0.3 to 0 eV": 0.16, "0 to 0.3 eV": 0.1, "0 to 1.5 eV": 0.38}, "shares_at_the_fermi_level_percent": {"Nb 4d": 59, "N 2p": 21, "Mn 3d": 16, "Ca 3d": 2, "the rest": 3}, "states_at_the_fermi_level_per_eV_per_atom_of_its_element": {"Ca 3d": 0.008, "Mn 3d": 0.076, "Nb 4d": 0.14, "N 2p": 0.025}}, "structure": {"cell": {"a": 3.135, "b": 10.744, "c": 10.925}, "sites": [["Ca", "4c", 0, 0.1019, 0.25], ["Mn", "4c", 0, 0.8341, 0.25], ["Nb", "8f", 0, 0.3696, 0.0458], ["N", "4a", 0, 0, 0], ["N", "4c", 0, 0.4377, 0.25], ["N", "8f", 0, 0.2722, 0.6109]], "relaxed_in": "r²SCAN", "starting_structure": "a calculated one from the Alexandria database"}, "ground_state": {"method": "r²SCAN", "program": "our DFT code", "energy_above_hull_meV_per_atom": 59, "magnetic_order": "antiferromagnetic"}, "notes_on_the_results": {"notes": ["Within 1.5 eV of the Fermi level the density of states, per eV and atom and averaged over about 0.1 eV, is highest (0.53) at +1.15 eV. Within 1.5 eV of the Fermi level it is lowest (0.053) at −0.05 eV.", "The remaining notes are on the crystal's structure and ground state.", "In its magnetic order, a distortion strains the crystal by up to 0.3% and shifts atoms by up to 0.06 Å, which is averaged out in the structure that is given.", "The ground state's bands, in r²SCAN, touch or overlap only slightly, and that functional can close a real gap."]}, "run_times": {"this_property": ["Our DFT code, r²SCAN single point with density of states, 2 runs (32 atoms, 168 k-points, 792-point k-mesh for the density of states, spin-polarised): 8.9 to 9.3 min each on 16 vCPUs (AMD EPYC).", "Of these, the runs added for the analysis of the shells (methods run: r²SCAN) used 2.4 vCPU-hours.", "Of these, the runs added for the analysis of the Fermi level (methods run: r²SCAN) used 2.5 vCPU-hours.", "A calculation may also rest on runs that weren't added for it."]}}